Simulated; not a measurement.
{"formula": "URuS3", "space_group": "Pnma", "property": "Bader charges", "method": {"name": "r²SCAN, with Bader's analysis of the density", "program": "our DFT code", "known_error": "In our tests on over 100 crystals, our DFT code's and VASP's mean charges of an element differed by 0.01 e in the median, and by about 0.3 e at most, in perchlorates, where our DFT code's match a calculation with all the electrons."}, "notes": ["A Bader charge is not an oxidation state: in a salt it's usually smaller, and in an alloy it also counts how the atoms share the space.", "Our own script averages the atoms' charges, and gives any maximum of the density on a bond between two like atoms of a non-metal or metalloid to those atoms.", "The values leave out spin–orbit coupling.", "The remaining notes are on the crystal's structure and ground state.", "A partly filled 5f shell has several states in r²SCAN, and a calculation can end in one that is up to 0.1 eV per atom above the lowest, with another gap and another ranking of the magnetic orders.", "The ground state's moments on uranium are the spins alone, without the orbital moments that spin–orbit coupling brings. The real moments on uranium, and their order, may be quite different, or they may vanish.", "r²SCAN puts the filled 5f levels of uranium too high and the empty ones too low, so the real gap may be much wider than r²SCAN's.", "r²SCAN can choose the wrong magnetic order, or give one to a crystal that really has none."], "caution": "The crystal's structure or ground state is in some doubt; see the notes after the results.", "structure": {"cell": {"a": 6.942, "b": 8.845, "c": 5.969}, "sites": [["U", "4c", 0.1166, 0.25, 0.4335], ["Ru", "4a", 0, 0, 0], ["S", "4c", 0.4563, 0.25, 0.6456], ["S", "8d", 0.1846, 0.5567, 0.6568]], "relaxed_in": "r²SCAN", "starting_structure": "a calculated one from the Materials Project"}, "values": {"mean_charges_e": {"U": 2.07, "Ru": 0.62, "S": -0.9}, "mean_basin_volumes_Å3": {"U": 18.1, "Ru": 14.4, "S": 19.7}}, "ground_state": {"method": "r²SCAN", "program": "our DFT code", "energy_above_hull_meV_per_atom": 4, "magnetic_order": "antiferromagnetic"}, "notes_on_the_results": {"notes": ["The remaining notes are on the crystal's structure and ground state.", "The ground state's band edges weren't searched for again with spin–orbit coupling, so its gap with that may be too wide."]}, "run_times": {"this_property": ["Our DFT code, r²SCAN single point with Bader charges (40 atoms, 60 k-points, spin-polarised): 12 min on 32 vCPUs (AMD EPYC)."]}}